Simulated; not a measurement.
{"formula": "Rh4Zn3Ge", "space_group": "P4/mmm", "property": "relaxed structure and formation energy", "method": {"name": "r²SCAN", "program": "dft", "known_error": "On alloys and other crystals with few anions or none in our tests, it missed measured formation enthalpies by 0.05 eV per atom and volumes by 1.5% on average. Its competing phases and elements may have used any of our builds. Put on one zero, their energies agreed within 0.13 meV per atom in nine of ten, but about one magnetic run in fifty ended in another state."}, "notes": ["A learned potential took the relaxation's first steps, and DFT finished it. No distortion of lower symmetry was looked for, except any that an order of spins or orbitals brings, so the crystal may be unstable against one.", "The hull is built from a list of measured and predicted phases of these elements, in the same method. Most of those were relaxed by a learned potential and then loosely by DFT, which in a few left the potential's cell as it was.", "In our tests the cohesive energies of 22 transition metals missed by 0.4 eV per atom on average, and a compound carries its elements' errors in proportion.", "The states at the Fermi level are averaged over about 0.1 eV.", "A label such as Zn1 counts that element's sites, in the structure's order.", "The formation energy is relative to fcc Rh, hcp Zn and diamond Ge."], "structure": {"cell": {"a": 4.223, "c": 5.974}, "sites": [["Rh", "4i", 0, 0.5, 0.256], ["Zn", "1a", 0, 0, 0], ["Zn", "1b", 0, 0, 0.5], ["Zn", "1c", 0.5, 0.5, 0], ["Ge", "1d", 0.5, 0.5, 0.5]], "relaxed_in": "r²SCAN", "before_relaxation": {"source": "a calculated one from the Open Quantum Materials Database", "space_group": "P4/mmm", "cell": {"a": 4.267, "c": 6.068}, "sites": [["Rh", "4i", 0, 0.5, 0.2565], ["Zn", "1a", 0, 0, 0], ["Zn", "1b", 0, 0, 0.5], ["Zn", "1c", 0.5, 0.5, 0], ["Ge", "1d", 0.5, 0.5, 0.5]]}}, "values": {"formation_energy_eV_per_atom": -0.55, "energy_above_hull_meV_per_atom": 11, "cohesive_energy_eV_per_atom": 4.31, "band_gap_eV": 0.0, "states_at_fermi_level_per_eV_per_atom": 0.28, "unenhanced_sommerfeld_coefficient_mJ_per_K2_per_mol_of_atoms": 0.65, "density_g_per_cm3": 10.61, "volume_Å3_per_atom": 13.32, "magnetic_order": "none", "dimensions_of_bonding": 3, "is_polar": false, "nearest_neighbours_Å": {"Rh–Ge": 2.57, "Rh–Zn": 2.57}, "neighbours": {"Rh": "6 Zn (2 at 2.57 and 4 at 2.61 Å), 2 Ge at 2.57 Å and 6 Rh (1 at 2.92, 4 at 2.99 and 1 at 3.06 Å)", "Zn1": "8 Rh at 2.61 Å and 6 Zn at 2.99 Å", "Zn2": "8 Rh at 2.57 Å, 4 Ge at 2.99 Å and 2 Zn at 2.99 Å", "Zn3": "8 Rh at 2.61 Å, 4 Zn at 2.99 Å and 2 Ge at 2.99 Å", "Ge": "8 Rh at 2.57 Å and 6 Zn at 2.99 Å"}, "lowest_mixture_of_other_formulas": [{"formula": "Rh6Zn5Ge", "space_group": "Cmmm", "share_of_atoms": 0.5, "formation_energy_eV_per_atom": -0.528, "structure_is_from": "Alexandria"}, {"formula": "Rh3Zn2Ge", "space_group": "P-3m1", "share_of_atoms": 0.5, "formation_energy_eV_per_atom": -0.575, "structure_is_by_analogy": true}], "energy_above_that_mixture_meV_per_atom": 1}, "notes_on_the_results": {"notes": ["The crystal lies 11 meV per atom above another structure of this formula, one built by analogy with a form of Rh₄Zn₃In, in space group R-3m. That structure has a formation energy of −0.561 eV per atom and 13.3 Å³ per atom, and is listed with 8 atoms in its primitive cell. On its own mesh of k-points, that structure's gap is zero in r²SCAN.", "The relaxed crystal is itself among the listed phases, one from OQMD.", "No lower state came from starting with parallel spins."]}, "run_times": {"relaxation_and_ground_state": ["The learned potential PET-MAD, first guess at the structure, which DFT may not use (8 atoms): 13 s on 4 vCPUs (AMD EPYC).", "r²SCAN single point, 5 runs (8 atoms): from 5 s (294 k-points, light settings) to 11 s (810 k-points) on 4 vCPUs (AMD EPYC), summing to 43 s.", "r²SCAN relaxation (8 atoms, 384 k-points, 6 steps): 13 s on 4 vCPUs (AMD EPYC).", "r²SCAN single point with band energies (8 atoms, 392 k-points, bands at 207 k-points): 15 s on 4 vCPUs (AMD EPYC).", "Together these used 5.6 vCPU-minutes."]}}